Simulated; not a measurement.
{"formula": "K2Ca6Si4O15", "space_group": "P2/c", "property": "point defect", "of": {"defect": "interstitial H"}, "method": {"name": "r²SCAN supercell at one k-point, searched from several starting structures in PBEsol, corrected for its size, and set against HSE06's band edges", "program": "VASP 6.6.1, with our DFT code for the band edges and the permittivity, and pydefect 0.10.1 for the correction", "known_error": "Hydrogen's levels were 0.07 eV from measured ones on average in eight semiconductors, though in wide gaps it came out deep where a shallow state is also seen; formation energies were 0.5 eV off for Schottky and Frenkel pairs, nearly all in halides, and a like calculation of neutral oxygen vacancies was 0.8 eV off."}, "notes": ["Charges from +1 to −1 were calculated, in a supercell of 108 atoms whose images lie 9.2 Å apart. There, at one mean-value k-point, away from Γ, VASP relaxed eleven defect structures with PBEsol, and then, with r²SCAN, the best at each charge that the defect held. A relaxation stops, often at its first step in the second functional, once it is predicted to gain under 4 meV more in the first or 8 meV in the second, and that gain is counted. One that runs out of steps may have up to 50 meV left. The size correction (after Kumagai and Oba) uses a static permittivity of 8.8 to 10.5 by axis.", "Only its likeliest places were calculated, so a lower one may have been missed. Only the nearest neighbours are listed, so longer bonds may be left out. HSE06 often makes so wide a gap too narrow, by a few tenths of an eV or, in the widest, by over 2 eV, so levels may lie further from one edge or both than is given, and one just inside the true gap may be missed. The edges' error also passes into the formation energies of charged states, and of those with a shallow or localised carrier.", "The remaining notes are on the crystal's structure and ground state.", "The gap in r²SCAN is typically 20 to 30% too narrow, by our tests."], "values": {"host_band_gap_eV": 6.66, "stable_charges": [1, -1], "transition_levels": [{"charges": "+1/-1", "above_valence_band_eV": 4.25, "below_conduction_band_eV": 2.41}], "formation_energy_with_fermi_level_at_valence_band_top_eV": {"+1": -1.89, "0": 3.28, "-1": 6.61}, "formation_energy_with_fermi_level_in_mid_gap_eV": 1.44, "growth_for_these_energies": {"favours_the_defect": "most", "chemical_potentials_from_elements_at_0_K_eV": {"H": -0.71}, "in_equilibrium_with": ["H₂ gas at 1000 K and 1 bar"]}}, "structure": {"cell": {"a": 7.381, "b": 5.544, "c": 17.156, "beta": 90.33}, "sites": [["K", "4g", 0.0265, 0.2474, 0.417], ["Ca", "2e", 0, 0.7034, 0.25], ["Ca", "2f", 0.5, 0.6505, 0.25], ["Ca", "4g", 0.2455, 0.261, 0.5909], ["Ca", "4g", 0.4898, 0.2342, 0.4194], ["Si", "4g", 0.2241, 0.2114, 0.2369], ["Si", "4g", 0.2673, 0.2492, 0.9341], ["O", "2e", 0, 0.2574, 0.25], ["O", "4g", 0.0726, 0.252, 0.8876], ["O", "4g", 0.2464, 0.072, 0.7156], ["O", "4g", 0.2751, 0.0256, 0.9979], ["O", "4g", 0.2732, 0.3903, 0.1646], ["O", "4g", 0.2935, 0.4937, 0.9867], ["O", "4g", 0.3224, 0.3141, 0.3129], ["O", "4g", 0.4473, 0.2075, 0.8806]], "relaxed_in": "r²SCAN", "starting_structure": "a calculated one from the Open Quantum Materials Database"}, "ground_state": {"method": "r²SCAN", "program": "our DFT code", "energy_above_hull_meV_per_atom": 0, "magnetic_order": "none"}, "notes_on_the_results": {"notes": ["Aligned by the mean electrostatic potential, HSE06's valence-band top lies 0.80 eV below r²SCAN's, and its conduction-band bottom 0.21 eV above r²SCAN's, whose gap is 5.65 eV with the supercell's settings. Unless it is said below, a deep level stays put while those edges move, so its depth changes by that edge's shift.", "The level (+1/−1) takes more than one electron at once (negative U), and there the charge 0 lies 0.92 eV higher.", "At a charge of +1, it has 1 O at 1.01 Å. At a charge of −1, it has 2 Si at 1.93 Å, 2 O at 2.34 Å and 1 Ca at 2.58 Å.", "H₂ is taken as no richer than at 1000 K and 1 bar, and all else is at 0 K. Steam and hydrogen's other gaseous compounds are counted only as solids at 0 K, so in a crystal that hydrogen reduces easily the true formation energy is higher. With the Fermi level less than 1.89 eV above the valence-band top, or less than 0.04 eV below the conduction-band bottom, its energy is below zero, so it would form until it had pushed the Fermi level back."]}, "run_times": {"this_property": ["Our DFT code, r²SCAN single point (54 atoms, 12 k-points): 25 s on 4 vCPUs (AMD EPYC).", "Our DFT code, HSE06 single point with band energies (54 atoms, 8 k-points, bands at 3 k-points): 7.2 min on 16 vCPUs (AMD EPYC).", "Our DFT code, r²SCAN single point with band energies (54 atoms, 24 k-points, bands at 4 k-points): 17 s on 16 vCPUs (AMD EPYC).", "Our DFT code, r²SCAN DFPT Γ-point phonons, permittivity and Born charges with their ground state (54 atoms, 12 k-points, further k-points of its own for the field's response): 3.1 min on 16 vCPUs (AMD EPYC).", "pydefect, finite-size charge corrections, 11 runs: 3 to 5 s each on 4 vCPUs, summing to 43 s.", "Its runs, timed or not, include those on the perfect crystal, and any on an element, but not those behind its hull of competing phases."]}}